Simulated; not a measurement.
{"material": "amorphous Hf₂P₂O₉ on GaN", "family": "amorphous insulators on GaN and silicon carbide", "design": {"channel": "GaN", "host": "P", "guest": "Hf", "share": 0.5, "nitrogen": 0}, "what": "one periodic stack of amorphous Hf₂P₂O₉ and GaN(0001), with two interfaces", "formula": "Ga120Hf16H18N120O81P16", "method": "Quenched from the melt with the learned potential PET-MAD, and partly relaxed in r²SCAN with the channel's inner planes held. The barriers use this stack's line-up, HSE06 edges for the channel, and dielectric-dependent PBE0 edges for the vibrating glass. The channel is two mirrored halves, whose backs are capped with hydrogen and face each other across a gap.", "check_against_measurements": {"summary": "Barriers for holes were compared with 18 photoemission values from three groups, mostly of simple oxides on GaN. A change of insulator within one group's values was 0.63 eV off, against 1.03 eV for predicting no change, but among the metal oxides alone it was hardly better than predicting no change. Barriers for electrons failed the same check (1.6 eV off, no better than no change), and oxynitrides, the interface's own dipole and the other properties are unchecked.", "properties": {"barrier for holes": {"bar": "missed, with an error in a change of 0.63 eV, where 0.5 was allowed and predicting no change gives 1.03", "least_change_taken_as_resolved": "0.65 eV"}}, "failed": {"barrier for electrons": "an error in a change of 1.63 eV, against a bar of 0.50 and 1.60 for predicting no change"}}, "known_limit": "Against 12 measured cases on GaN and SiC, ten of this method's conduction edges were within about 0.8 eV, as often high as low. MgO's was about 3 eV too low, and that of an oxide of Al and Ti 1.5 eV too high. So a change in the barrier for electrons between insulators was no better than predicting none.", "caveats": ["By our own rule, a cell is partly crystallised if its cations' strongest Bragg peak is over half a perfect crystal's. Glassy ones have 0.15 to 0.4 of it, and some lie between.", "The hybrid's gaps of these glasses can miss those of real films by about 2 eV either way. Silica's is 9.9 eV against a measured 8.9 (Afanas'ev and Stesmans, 2000), and MgO's barriers on GaN are 2.3 eV for holes and 0.1 for electrons, against a measured 1.2 and 2.8 (Supardan and colleagues, 2019)."], "against_photoemission": "This very pair wasn't compared. In the check's HfO₂ on GaN, the barrier for holes is 0.31 eV above the median of 2 series of measurements (whose values span 1.3 eV). This design may miss by another amount.", "quench_ps": 13.8, "partly_crystallised": false, "strongest_bragg_peak_of_the_cations": 0.393, "barriers_ev": {"electrons": 3.342, "holes": 1.822}, "r2scan_gap_at_one_k_point_ev": 2.295, "largest_force_left_ev_angstrom": 0.039, "structure_from_learned_potential": {"lattice_angstrom": [[9.567, 5.524, 0.0], [-9.567, 5.524, 0.0], [0.0, 0.0, 46.468]], "sites_fractional": [["Ga", 0.998, 0.4977, 0.6062], ["Ga", 0.1707, 0.8414, 0.6047], ["Ga", 0.0086, 0.0008, 0.6039], ["Ga", 0.1698, 0.3329, 0.5979], ["Ga", 0.3336, 0.6657, 0.6022], ["Ga", 0.3269, 0.1464, 0.6061], ["Ga", 0.5098, 0.4973, 0.6024], ["Ga", 0.6699, 0.8312, 0.6033], ["Ga", 0.4962, 0.9883, 0.6036], ["Ga", 0.6526, 0.3242, 0.6002], ["Ga", 0.8394, 0.6695, 0.6053], ["Ga", 0.8381, 0.1649, 0.605], ["N", 0.1619, 0.6617, 0.5904], ["N", 0.3404, 0.9955, 0.588], ["N", 0.1717, 0.1697, 0.5897], ["N", 0.3393, 0.4994, 0.5913], ["N", 0.5029, 0.8281, 0.5888], ["N", 0.4913, 0.3267, 0.5874], ["N", 0.6715, 0.6654, 0.5901], ["N", 0.8363, 0.0018, 0.5898], ["N", 0.6675, 0.1617, 0.5926], ["N", 0.8282, 0.4929, 0.592], ["N", 0.0008, 0.8318, 0.5885], ["N", 0.0016, 0.333, 0.5908], ["Ga", 0.1652, 0.6667, 0.5485], ["Ga", 0.3336, 0.9994, 0.5474], ["Ga", 0.1676, 0.1651, 0.5475], ["Ga", 0.3356, 0.5013, 0.5474], ["Ga", 0.5009, 0.8334, 0.5475], ["Ga", 0.4979, 0.332, 0.5468], ["Ga", 0.6685, 0.6673, 0.5481], ["Ga", 0.834, 0.0001, 0.5482], ["Ga", 0.6663, 0.1648, 0.5483], ["Ga", 0.8335, 0.5007, 0.5487], ["Ga", 0.0005, 0.8332, 0.5478], ["Ga", 0.9988, 0.3335, 0.5477], ["N", 0.0, 0.5, 0.5341], ["N", 0.1667, 0.8333, 0.5341], ["N", 0.0, 0.0, 0.5341], ["N", 0.1667, 0.3333, 0.5341], ["N", 0.3333, 0.6667, 0.5341], ["N", 0.3333, 0.1667, 0.5341], ["N", 0.5, 0.5, 0.5341], ["N", 0.6667, 0.8333, 0.5341], ["N", 0.5, 0.0, 0.5341], ["N", 0.6667, 0.3333, 0.5341], ["N", 0.8333, 0.6667, 0.5341], ["N", 0.8333, 0.1667, 0.5341], ["Ga", 0.0, 0.5, 0.492], ["Ga", 0.1667, 0.8333, 0.492], ["Ga", 0.0, 0.0, 0.492], ["Ga", 0.1667, 0.3333, 0.492], ["Ga", 0.3333, 0.6667, 0.492], ["Ga", 0.3333, 0.1667, 0.492], ["Ga", 0.5, 0.5, 0.492], ["Ga", 0.6667, 0.8333, 0.492], ["Ga", 0.5, 0.0, 0.492], ["Ga", 0.6667, 0.3333, 0.492], ["Ga", 0.8333, 0.6667, 0.492], ["Ga", 0.8333, 0.1667, 0.492], ["N", 0.1667, 0.6667, 0.4782], ["N", 0.3333, 1.0, 0.4782], ["N", 0.1667, 0.1667, 0.4782], ["N", 0.3333, 0.5, 0.4782], ["N", 0.5, 0.8333, 0.4782], ["N", 0.5, 0.3333, 0.4782], ["N", 0.6667, 0.6667, 0.4782], ["N", 0.8333, 1.0, 0.4782], ["N", 0.6667, 0.1667, 0.4782], ["N", 0.8333, 0.5, 0.4782], ["N", 0.0, 0.8333, 0.4782], ["N", 1.0, 0.3333, 0.4782], ["Ga", 0.1667, 0.6667, 0.4361], ["Ga", 0.3333, 1.0, 0.4361], ["Ga", 0.1667, 0.1667, 0.4361], ["Ga", 0.3333, 0.5, 0.4361], ["Ga", 0.5, 0.8333, 0.4361], ["Ga", 0.5, 0.3333, 0.4361], ["Ga", 0.6667, 0.6667, 0.4361], ["Ga", 0.8333, 1.0, 0.4361], ["Ga", 0.6667, 0.1667, 0.4361], ["Ga", 0.8333, 0.5, 0.4361], ["Ga", 0.0, 0.8333, 0.4361], ["Ga", 1.0, 0.3333, 0.4361], ["N", 0.0, 0.5, 0.4224], ["N", 0.1667, 0.8333, 0.4224], ["N", 0.0, 0.0, 0.4224], ["N", 0.1667, 0.3333, 0.4224], ["N", 0.3333, 0.6667, 0.4224], ["N", 0.3333, 0.1667, 0.4224], ["N", 0.5, 0.5, 0.4224], ["N", 0.6667, 0.8333, 0.4224], ["N", 0.5, 0.0, 0.4224], ["N", 0.6667, 0.3333, 0.4224], ["N", 0.8333, 0.6667, 0.4224], ["N", 0.8333, 0.1667, 0.4224], ["Ga", 0.0, 0.5, 0.3802], ["Ga", 0.1667, 0.8333, 0.3802], ["Ga", 0.0, 0.0, 0.3802], ["Ga", 0.1667, 0.3333, 0.3802], ["Ga", 0.3333, 0.6667, 0.3802], ["Ga", 0.3333, 0.1667, 0.3802], ["Ga", 0.5, 0.5, 0.3802], ["Ga", 0.6667, 0.8333, 0.3802], ["Ga", 0.5, 0.0, 0.3802], ["Ga", 0.6667, 0.3333, 0.3802], ["Ga", 0.8333, 0.6667, 0.3802], ["Ga", 0.8333, 0.1667, 0.3802], ["N", 0.1667, 0.6667, 0.3665], ["N", 0.3333, 1.0, 0.3665], ["N", 0.1667, 0.1667, 0.3665], ["N", 0.3333, 0.5, 0.3665], ["N", 0.5, 0.8333, 0.3665], ["N", 0.5, 0.3333, 0.3665], ["N", 0.6667, 0.6667, 0.3665], ["N", 0.8333, 1.0, 0.3665], ["N", 0.6667, 0.1667, 0.3665], ["N", 0.8333, 0.5, 0.3665], ["N", 0.0, 0.8333, 0.3665], ["N", 1.0, 0.3333, 0.3665], ["H", 0.3333, 1.0, 0.3445], ["H", 0.1667, 0.1667, 0.3445], ["H", 0.3333, 0.5, 0.3445], ["H", 0.5, 0.8333, 0.3445], ["H", 0.6667, 0.6667, 0.3445], ["H", 0.6667, 0.1667, 0.3445], ["H", 0.8333, 0.5, 0.3445], ["H", 0.0, 0.8333, 0.3445], ["H", 1.0, 0.3333, 0.3445], ["Ga", 0.9949, 0.491, 0.9979], ["Ga", 0.1656, 0.8358, 0.999], ["Ga", 0.9996, 0.9981, 0.9993], ["Ga", 0.1655, 0.332, 0.0016], ["Ga", 0.3401, 0.6685, 0.999], ["Ga", 0.3325, 0.1643, 0.0027], ["Ga", 0.4968, 0.4982, 0.0017], ["Ga", 0.6676, 0.8372, 0.9982], ["Ga", 0.498, 0.9994, 0.999], ["Ga", 0.6632, 0.3345, 0.0046], ["Ga", 0.8341, 0.6657, 0.9989], ["Ga", 0.8276, 0.1675, 0.0019], ["N", 0.1655, 0.6629, 0.0102], ["N", 0.3327, 0.9977, 0.0143], ["N", 0.1642, 0.164, 0.0138], ["N", 0.3327, 0.5008, 0.0146], ["N", 0.5018, 0.8342, 0.0139], ["N", 0.4956, 0.334, 0.0168], ["N", 0.6659, 0.6677, 0.012], ["N", 0.8334, 0.0019, 0.0133], ["N", 0.6618, 0.1657, 0.0148], ["N", 0.8361, 0.5009, 0.0138], ["N", 0.9975, 0.8325, 0.0144], ["N", 0.9972, 0.3306, 0.0144], ["Ga", 0.1666, 0.6661, 0.0544], ["Ga", 0.3335, 0.9991, 0.0559], ["Ga", 0.1658, 0.1658, 0.0559], ["Ga", 0.3337, 0.5008, 0.0562], ["Ga", 0.5006, 0.8335, 0.0555], ["Ga", 0.499, 0.3336, 0.0575], ["Ga", 0.6671, 0.6675, 0.0551], ["Ga", 0.8334, 0.9997, 0.0555], ["Ga", 0.6654, 0.1654, 0.0565], ["Ga", 0.8351, 0.5014, 0.0559], ["Ga", 0.9999, 0.8335, 0.0556], ["Ga", 0.9996, 0.3335, 0.0561], ["N", 0.0, 0.5, 0.0697], ["N", 0.1667, 0.8333, 0.0697], ["N", 0.0, 0.0, 0.0697], ["N", 0.1667, 0.3333, 0.0697], ["N", 0.3333, 0.6667, 0.0697], ["N", 0.3333, 0.1667, 0.0697], ["N", 0.5, 0.5, 0.0697], ["N", 0.6667, 0.8333, 0.0697], ["N", 0.5, 0.0, 0.0697], ["N", 0.6667, 0.3333, 0.0697], ["N", 0.8333, 0.6667, 0.0697], ["N", 0.8333, 0.1667, 0.0697], ["Ga", 0.0, 0.5, 0.1118], ["Ga", 0.1667, 0.8333, 0.1118], ["Ga", 0.0, 0.0, 0.1118], ["Ga", 0.1667, 0.3333, 0.1118], ["Ga", 0.3333, 0.6667, 0.1118], ["Ga", 0.3333, 0.1667, 0.1118], ["Ga", 0.5, 0.5, 0.1118], ["Ga", 0.6667, 0.8333, 0.1118], ["Ga", 0.5, 0.0, 0.1118], ["Ga", 0.6667, 0.3333, 0.1118], ["Ga", 0.8333, 0.6667, 0.1118], ["Ga", 0.8333, 0.1667, 0.1118], ["N", 0.1667, 0.6667, 0.1256], ["N", 0.3333, 1.0, 0.1256], ["N", 0.1667, 0.1667, 0.1256], ["N", 0.3333, 0.5, 0.1256], ["N", 0.5, 0.8333, 0.1256], ["N", 0.5, 0.3333, 0.1256], ["N", 0.6667, 0.6667, 0.1256], ["N", 0.8333, 1.0, 0.1256], ["N", 0.6667, 0.1667, 0.1256], ["N", 0.8333, 0.5, 0.1256], ["N", 0.0, 0.8333, 0.1256], ["N", 1.0, 0.3333, 0.1256], ["Ga", 0.1667, 0.6667, 0.1677], ["Ga", 0.3333, 1.0, 0.1677], ["Ga", 0.1667, 0.1667, 0.1677], ["Ga", 0.3333, 0.5, 0.1677], ["Ga", 0.5, 0.8333, 0.1677], ["Ga", 0.5, 0.3333, 0.1677], ["Ga", 0.6667, 0.6667, 0.1677], ["Ga", 0.8333, 1.0, 0.1677], ["Ga", 0.6667, 0.1667, 0.1677], ["Ga", 0.8333, 0.5, 0.1677], ["Ga", 0.0, 0.8333, 0.1677], ["Ga", 1.0, 0.3333, 0.1677], ["N", 0.0, 0.5, 0.1815], ["N", 0.1667, 0.8333, 0.1815], ["N", 0.0, 0.0, 0.1815], ["N", 0.1667, 0.3333, 0.1815], ["N", 0.3333, 0.6667, 0.1815], ["N", 0.3333, 0.1667, 0.1815], ["N", 0.5, 0.5, 0.1815], ["N", 0.6667, 0.8333, 0.1815], ["N", 0.5, 0.0, 0.1815], ["N", 0.6667, 0.3333, 0.1815], ["N", 0.8333, 0.6667, 0.1815], ["N", 0.8333, 0.1667, 0.1815], ["Ga", 0.0, 0.5, 0.2236], ["Ga", 0.1667, 0.8333, 0.2236], ["Ga", 0.0, 0.0, 0.2236], ["Ga", 0.1667, 0.3333, 0.2236], ["Ga", 0.3333, 0.6667, 0.2236], ["Ga", 0.3333, 0.1667, 0.2236], ["Ga", 0.5, 0.5, 0.2236], ["Ga", 0.6667, 0.8333, 0.2236], ["Ga", 0.5, 0.0, 0.2236], ["Ga", 0.6667, 0.3333, 0.2236], ["Ga", 0.8333, 0.6667, 0.2236], ["Ga", 0.8333, 0.1667, 0.2236], ["N", 0.1667, 0.6667, 0.2373], ["N", 0.3333, 1.0, 0.2373], ["N", 0.1667, 0.1667, 0.2373], ["N", 0.3333, 0.5, 0.2373], ["N", 0.5, 0.8333, 0.2373], ["N", 0.5, 0.3333, 0.2373], ["N", 0.6667, 0.6667, 0.2373], ["N", 0.8333, 1.0, 0.2373], ["N", 0.6667, 0.1667, 0.2373], ["N", 0.8333, 0.5, 0.2373], ["N", 0.0, 0.8333, 0.2373], ["N", 1.0, 0.3333, 0.2373], ["H", 0.3333, 1.0, 0.2593], ["H", 0.1667, 0.1667, 0.2593], ["H", 0.3333, 0.5, 0.2593], ["H", 0.5, 0.8333, 0.2593], ["H", 0.6667, 0.6667, 0.2593], ["H", 0.6667, 0.1667, 0.2593], ["H", 0.8333, 0.5, 0.2593], ["H", 0.0, 0.8333, 0.2593], ["H", 1.0, 0.3333, 0.2593], ["O", 0.3323, 0.6712, 0.6418], ["O", 0.3223, 0.814, 0.9163], ["O", 0.6566, 0.8378, 0.7251], ["O", 0.0011, 0.434, 0.7537], ["O", 0.6856, 0.8773, 0.9585], ["O", 0.9564, 0.4315, 0.9587], ["P", 0.3264, 0.3411, 0.8757], ["O", 0.7695, 0.846, 0.7942], ["O", 0.3437, 0.3154, 0.6629], ["O", 0.2094, 0.6697, 0.8728], ["O", 0.3675, 0.1936, 0.9636], ["O", 0.9203, 0.7544, 0.7448], ["P", 0.4963, 0.3269, 0.9533], ["O", 0.9681, 0.0069, 0.6421], ["O", 0.5983, 0.2503, 0.7308], ["Hf", 0.8056, 0.3124, 0.7368], ["P", 0.9557, 0.3237, 0.6649], ["O", 0.4016, 0.3067, 0.7215], ["Hf", 0.8492, 0.0243, 0.9348], ["Hf", 0.6136, 0.6401, 0.8028], ["O", 0.1232, 0.8603, 0.6979], ["O", 0.6539, 0.9953, 0.6891], ["O", 0.6209, 0.196, 0.8714], ["P", 0.776, 0.1781, 0.804], ["O", 0.0624, 0.7073, 0.9103], ["Hf", 0.2478, 0.3362, 0.7], ["O", 0.5724, 0.4772, 0.6401], ["O", 0.4968, 0.978, 0.9606], ["P", 0.6309, 0.9689, 0.7213], ["O", 0.8562, 0.1786, 0.6477], ["O", 0.9469, 0.2398, 0.921], ["O", 0.956, 0.0079, 0.7589], ["O", 0.3393, 0.4731, 0.8623], ["P", 0.8923, 0.9871, 0.788], ["O", 0.0981, 0.3333, 0.6682], ["Hf", 0.3944, 0.6817, 0.8596], ["O", 0.1732, 0.3572, 0.9631], ["O", 0.6817, 0.9703, 0.9055], ["P", 0.1556, 0.5212, 0.7466], ["O", 0.4764, 0.2171, 0.6365], ["O", 0.4078, 0.4789, 0.8036], ["O", 0.1845, 0.0011, 0.6303], ["P", 0.5655, 0.6698, 0.7305], ["O", 0.3923, 0.0852, 0.7019], ["Hf", 0.9935, 0.8143, 0.9369], ["O", 0.1803, 0.7793, 0.6441], ["P", 0.2713, 0.4824, 0.8044], ["O", 0.1476, 0.3461, 0.8151], ["O", 0.1516, 0.8677, 0.9615], ["O", 0.5124, 0.3183, 0.9216], ["Hf", 0.6475, 0.3598, 0.8898], ["O", 0.5347, 0.6596, 0.7623], ["O", 0.8125, 0.5009, 0.7332], ["O", 0.6737, 0.835, 0.6422], ["P", 0.7738, 0.6073, 0.8577], ["O", 0.2952, 0.6138, 0.8199], ["O", 0.1818, 0.4486, 0.7216], ["Hf", 0.287, 0.8777, 0.7227], ["O", 0.8727, 0.2446, 0.8306], ["O", 0.9838, 0.9925, 0.9593], ["P", 0.4808, 0.2345, 0.7116], ["O", 0.9631, 0.4394, 0.6452], ["O", 0.7189, 0.5763, 0.7746], ["O", 0.671, 0.587, 0.8835], ["O", 0.2057, 0.6743, 0.7417], ["O", 0.8474, 0.103, 0.7879], ["Hf", 0.0398, 0.875, 0.6606], ["Hf", 0.7111, 0.8025, 0.8803], ["O", 0.8007, 0.1713, 0.9611], ["O", 0.8987, 0.7062, 0.6423], ["O", 0.776, 0.3267, 0.92], ["O", 0.3966, 0.6693, 0.9601], ["O", 0.4895, 0.9276, 0.7337], ["O", 0.7682, 0.2725, 0.7817], ["O", 0.8239, 0.506, 0.8666], ["Hf", 0.0166, 0.1722, 0.8408], ["O", 0.8507, 0.6741, 0.9599], ["Hf", 0.6629, 0.0541, 0.8605], ["O", 0.6375, 0.0669, 0.8162], ["Hf", 0.2985, 0.4857, 0.9363], ["O", 0.123, 0.148, 0.7101], ["O", 0.4437, 0.9349, 0.6416], ["P", 0.324, 0.7971, 0.6542], ["O", 0.8705, 0.8807, 0.9107], ["O", 0.8642, 0.766, 0.8571], ["O", 0.2106, 0.9633, 0.7482], ["O", 0.6798, 0.6257, 0.724], ["Hf", 0.0507, 0.9543, 0.7276], ["Hf", 0.5058, 0.8498, 0.9338], ["O", 0.1822, 0.2156, 0.8647], ["O", 0.5916, 0.7262, 0.8415], ["P", 0.8739, 0.3034, 0.9393], ["P", 0.7891, 0.6149, 0.7454], ["O", 0.3018, 0.3507, 0.9081], ["O", 0.8857, 0.3178, 0.6939], ["O", 0.4482, 0.3192, 0.8692], ["O", 0.6953, 0.5528, 0.8291], ["O", 0.3293, 0.795, 0.6863], ["O", 0.8338, 0.0178, 0.8595], ["O", 0.4737, 0.4555, 0.9604], ["O", 0.9052, 0.8936, 0.6913], ["O", 0.4878, 0.8881, 0.8605], ["P", 0.1884, 0.6876, 0.9047], ["P", 0.4877, 0.3365, 0.6556], ["O", 0.2393, 0.502, 0.7721], ["O", 0.1758, 0.5546, 0.9194], ["O", 0.5047, 0.7032, 0.8995], ["O", 0.0052, 0.0367, 0.8117], ["O", 0.4504, 0.5913, 0.7098], ["Hf", 0.8057, 0.9684, 0.6677], ["O", 0.5664, 0.332, 0.6833], ["O", 0.6346, 0.3552, 0.9665], ["O", 0.7459, 0.0987, 0.7363]]}, "structure_after_r2scan": {"lattice_angstrom": [[9.567, 5.524, 0.0], [-9.567, 5.524, 0.0], [0.0, 0.0, 46.468]], "sites_fractional": [["Ga", 0.9976, 0.4981, 0.6061], ["Ga", 0.1732, 0.8437, 0.6051], ["Ga", 0.0046, 0.0015, 0.6032], ["Ga", 0.1699, 0.3332, 0.5987], ["Ga", 0.3331, 0.666, 0.6024], ["Ga", 0.3257, 0.1478, 0.6054], ["Ga", 0.5107, 0.4991, 0.6029], ["Ga", 0.6692, 0.8316, 0.6038], ["Ga", 0.4979, 0.9899, 0.6035], ["Ga", 0.6498, 0.3218, 0.6029], ["Ga", 0.8407, 0.6703, 0.6061], ["Ga", 0.8382, 0.1663, 0.605], ["N", 0.162, 0.6624, 0.5905], ["N", 0.3414, 0.9968, 0.5879], ["N", 0.1693, 0.1689, 0.5894], ["N", 0.3396, 0.5001, 0.5915], ["N", 0.5026, 0.8281, 0.5889], ["N", 0.4889, 0.3262, 0.5881], ["N", 0.673, 0.6669, 0.5903], ["N", 0.8345, 0.0022, 0.5897], ["N", 0.668, 0.1623, 0.5923], ["N", 0.8264, 0.4922, 0.5926], ["N", 0.0033, 0.8344, 0.5889], ["N", 0.002, 0.3337, 0.5907], ["Ga", 0.1652, 0.6667, 0.5487], ["Ga", 0.3337, 0.9993, 0.5473], ["Ga", 0.1673, 0.1655, 0.5475], ["Ga", 0.3356, 0.5013, 0.5477], ["Ga", 0.501, 0.8335, 0.5477], ["Ga", 0.4977, 0.3319, 0.5473], ["Ga", 0.6688, 0.6677, 0.5483], ["Ga", 0.8334, 0.0002, 0.5482], ["Ga", 0.6664, 0.1654, 0.5487], ["Ga", 0.8325, 0.4999, 0.5493], ["Ga", 0.0008, 0.8332, 0.548], ["Ga", 0.999, 0.3336, 0.5478], ["N", 0.0, 0.5, 0.5341], ["N", 0.1667, 0.8333, 0.5341], ["N", 0.0, 0.0, 0.5341], ["N", 0.1667, 0.3333, 0.5341], ["N", 0.3333, 0.6667, 0.5341], ["N", 0.3333, 0.1667, 0.5341], ["N", 0.5, 0.5, 0.5341], ["N", 0.6667, 0.8333, 0.5341], ["N", 0.5, 0.0, 0.5341], ["N", 0.6667, 0.3333, 0.5341], ["N", 0.8333, 0.6667, 0.5341], ["N", 0.8333, 0.1667, 0.5341], ["Ga", 0.0, 0.5, 0.492], ["Ga", 0.1667, 0.8333, 0.492], ["Ga", 0.0, 0.0, 0.492], ["Ga", 0.1667, 0.3333, 0.492], ["Ga", 0.3333, 0.6667, 0.492], ["Ga", 0.3333, 0.1667, 0.492], ["Ga", 0.5, 0.5, 0.492], ["Ga", 0.6667, 0.8333, 0.492], ["Ga", 0.5, 0.0, 0.492], ["Ga", 0.6667, 0.3333, 0.492], ["Ga", 0.8333, 0.6667, 0.492], ["Ga", 0.8333, 0.1667, 0.492], ["N", 0.1667, 0.6667, 0.4782], ["N", 0.3333, 1.0, 0.4782], ["N", 0.1667, 0.1667, 0.4782], ["N", 0.3333, 0.5, 0.4782], ["N", 0.5, 0.8333, 0.4782], ["N", 0.5, 0.3333, 0.4782], ["N", 0.6667, 0.6667, 0.4782], ["N", 0.8333, 1.0, 0.4782], ["N", 0.6667, 0.1667, 0.4782], ["N", 0.8333, 0.5, 0.4782], ["N", 0.0, 0.8333, 0.4782], ["N", 1.0, 0.3333, 0.4782], ["Ga", 0.1667, 0.6667, 0.4361], ["Ga", 0.3333, 1.0, 0.4361], ["Ga", 0.1667, 0.1667, 0.4361], ["Ga", 0.3333, 0.5, 0.4361], ["Ga", 0.5, 0.8333, 0.4361], ["Ga", 0.5, 0.3333, 0.4361], ["Ga", 0.6667, 0.6667, 0.4361], ["Ga", 0.8333, 1.0, 0.4361], ["Ga", 0.6667, 0.1667, 0.4361], ["Ga", 0.8333, 0.5, 0.4361], ["Ga", 0.0, 0.8333, 0.4361], ["Ga", 1.0, 0.3333, 0.4361], ["N", 0.0, 0.5, 0.4224], ["N", 0.1667, 0.8333, 0.4224], ["N", 0.0, 0.0, 0.4224], ["N", 0.1667, 0.3333, 0.4224], ["N", 0.3333, 0.6667, 0.4224], ["N", 0.3333, 0.1667, 0.4224], ["N", 0.5, 0.5, 0.4224], ["N", 0.6667, 0.8333, 0.4224], ["N", 0.5, 0.0, 0.4224], ["N", 0.6667, 0.3333, 0.4224], ["N", 0.8333, 0.6667, 0.4224], ["N", 0.8333, 0.1667, 0.4224], ["Ga", 0.0, 0.5, 0.3802], ["Ga", 0.1667, 0.8333, 0.3802], ["Ga", 0.0, 0.0, 0.3802], ["Ga", 0.1667, 0.3333, 0.3802], ["Ga", 0.3333, 0.6667, 0.3802], ["Ga", 0.3333, 0.1667, 0.3802], ["Ga", 0.5, 0.5, 0.3802], ["Ga", 0.6667, 0.8333, 0.3802], ["Ga", 0.5, 0.0, 0.3802], ["Ga", 0.6667, 0.3333, 0.3802], ["Ga", 0.8333, 0.6667, 0.3802], ["Ga", 0.8333, 0.1667, 0.3802], ["N", 0.1667, 0.6667, 0.3665], ["N", 0.3333, 1.0, 0.3665], ["N", 0.1667, 0.1667, 0.3665], ["N", 0.3333, 0.5, 0.3665], ["N", 0.5, 0.8333, 0.3665], ["N", 0.5, 0.3333, 0.3665], ["N", 0.6667, 0.6667, 0.3665], ["N", 0.8333, 1.0, 0.3665], ["N", 0.6667, 0.1667, 0.3665], ["N", 0.8333, 0.5, 0.3665], ["N", 0.0, 0.8333, 0.3665], ["N", 1.0, 0.3333, 0.3665], ["H", 0.3333, 1.0, 0.3445], ["H", 0.1667, 0.1667, 0.3445], ["H", 0.3333, 0.5, 0.3445], ["H", 0.5, 0.8333, 0.3445], ["H", 0.6667, 0.6667, 0.3445], ["H", 0.6667, 0.1667, 0.3445], ["H", 0.8333, 0.5, 0.3445], ["H", 0.0, 0.8333, 0.3445], ["H", 1.0, 0.3333, 0.3445], ["Ga", 0.9949, 0.4931, 0.9979], ["Ga", 0.1651, 0.8381, 0.9989], ["Ga", 0.9996, 0.0004, 0.9992], ["Ga", 0.1659, 0.3347, 0.0014], ["Ga", 0.3404, 0.6709, 0.9988], ["Ga", 0.3327, 0.1664, 0.0025], ["Ga", 0.4972, 0.5006, 0.0018], ["Ga", 0.6678, 0.8398, 0.9979], ["Ga", 0.498, 0.0015, 0.9989], ["Ga", 0.6632, 0.3369, 0.0043], ["Ga", 0.8343, 0.6679, 0.9989], ["Ga", 0.8276, 0.1696, 0.0017], ["N", 0.1656, 0.665, 0.0102], ["N", 0.3328, 0.9998, 0.0142], ["N", 0.1648, 0.1665, 0.0137], ["N", 0.3332, 0.5034, 0.0145], ["N", 0.5022, 0.8364, 0.0138], ["N", 0.4958, 0.3362, 0.0168], ["N", 0.6662, 0.6702, 0.012], ["N", 0.8334, 0.0041, 0.0132], ["N", 0.662, 0.1681, 0.0146], ["N", 0.8362, 0.5029, 0.0138], ["N", 0.9973, 0.8347, 0.0143], ["N", 0.9973, 0.3326, 0.0143], ["Ga", 0.1666, 0.6664, 0.0543], ["Ga", 0.3336, 0.9994, 0.0558], ["Ga", 0.1658, 0.1661, 0.0558], ["Ga", 0.3336, 0.501, 0.0561], ["Ga", 0.5006, 0.8338, 0.0554], ["Ga", 0.499, 0.3338, 0.0575], ["Ga", 0.6673, 0.668, 0.055], ["Ga", 0.8334, 0.0, 0.0554], ["Ga", 0.6653, 0.1657, 0.0563], ["Ga", 0.8351, 0.5017, 0.0558], ["Ga", 0.9997, 0.8337, 0.0556], ["Ga", 0.9995, 0.3336, 0.056], ["N", 0.0, 0.5, 0.0697], ["N", 0.1667, 0.8333, 0.0697], ["N", 0.0, 0.0, 0.0697], ["N", 0.1667, 0.3333, 0.0697], ["N", 0.3333, 0.6667, 0.0697], ["N", 0.3333, 0.1667, 0.0697], ["N", 0.5, 0.5, 0.0697], ["N", 0.6667, 0.8333, 0.0697], ["N", 0.5, 0.0, 0.0697], ["N", 0.6667, 0.3333, 0.0697], ["N", 0.8333, 0.6667, 0.0697], ["N", 0.8333, 0.1667, 0.0697], ["Ga", 0.0, 0.5, 0.1118], ["Ga", 0.1667, 0.8333, 0.1118], ["Ga", 0.0, 0.0, 0.1118], ["Ga", 0.1667, 0.3333, 0.1118], ["Ga", 0.3333, 0.6667, 0.1118], ["Ga", 0.3333, 0.1667, 0.1118], ["Ga", 0.5, 0.5, 0.1118], ["Ga", 0.6667, 0.8333, 0.1118], ["Ga", 0.5, 0.0, 0.1118], ["Ga", 0.6667, 0.3333, 0.1118], ["Ga", 0.8333, 0.6667, 0.1118], ["Ga", 0.8333, 0.1667, 0.1118], ["N", 0.1667, 0.6667, 0.1256], ["N", 0.3333, 1.0, 0.1256], ["N", 0.1667, 0.1667, 0.1256], ["N", 0.3333, 0.5, 0.1256], ["N", 0.5, 0.8333, 0.1256], ["N", 0.5, 0.3333, 0.1256], ["N", 0.6667, 0.6667, 0.1256], ["N", 0.8333, 1.0, 0.1256], ["N", 0.6667, 0.1667, 0.1256], ["N", 0.8333, 0.5, 0.1256], ["N", 0.0, 0.8333, 0.1256], ["N", 1.0, 0.3333, 0.1256], ["Ga", 0.1667, 0.6667, 0.1677], ["Ga", 0.3333, 1.0, 0.1677], ["Ga", 0.1667, 0.1667, 0.1677], ["Ga", 0.3333, 0.5, 0.1677], ["Ga", 0.5, 0.8333, 0.1677], ["Ga", 0.5, 0.3333, 0.1677], ["Ga", 0.6667, 0.6667, 0.1677], ["Ga", 0.8333, 1.0, 0.1677], ["Ga", 0.6667, 0.1667, 0.1677], ["Ga", 0.8333, 0.5, 0.1677], ["Ga", 0.0, 0.8333, 0.1677], ["Ga", 1.0, 0.3333, 0.1677], ["N", 0.0, 0.5, 0.1815], ["N", 0.1667, 0.8333, 0.1815], ["N", 0.0, 0.0, 0.1815], ["N", 0.1667, 0.3333, 0.1815], ["N", 0.3333, 0.6667, 0.1815], ["N", 0.3333, 0.1667, 0.1815], ["N", 0.5, 0.5, 0.1815], ["N", 0.6667, 0.8333, 0.1815], ["N", 0.5, 0.0, 0.1815], ["N", 0.6667, 0.3333, 0.1815], ["N", 0.8333, 0.6667, 0.1815], ["N", 0.8333, 0.1667, 0.1815], ["Ga", 0.0, 0.5, 0.2236], ["Ga", 0.1667, 0.8333, 0.2236], ["Ga", 0.0, 0.0, 0.2236], ["Ga", 0.1667, 0.3333, 0.2236], ["Ga", 0.3333, 0.6667, 0.2236], ["Ga", 0.3333, 0.1667, 0.2236], ["Ga", 0.5, 0.5, 0.2236], ["Ga", 0.6667, 0.8333, 0.2236], ["Ga", 0.5, 0.0, 0.2236], ["Ga", 0.6667, 0.3333, 0.2236], ["Ga", 0.8333, 0.6667, 0.2236], ["Ga", 0.8333, 0.1667, 0.2236], ["N", 0.1667, 0.6667, 0.2373], ["N", 0.3333, 1.0, 0.2373], ["N", 0.1667, 0.1667, 0.2373], ["N", 0.3333, 0.5, 0.2373], ["N", 0.5, 0.8333, 0.2373], ["N", 0.5, 0.3333, 0.2373], ["N", 0.6667, 0.6667, 0.2373], ["N", 0.8333, 1.0, 0.2373], ["N", 0.6667, 0.1667, 0.2373], ["N", 0.8333, 0.5, 0.2373], ["N", 0.0, 0.8333, 0.2373], ["N", 1.0, 0.3333, 0.2373], ["H", 0.3333, 1.0, 0.2593], ["H", 0.1667, 0.1667, 0.2593], ["H", 0.3333, 0.5, 0.2593], ["H", 0.5, 0.8333, 0.2593], ["H", 0.6667, 0.6667, 0.2593], ["H", 0.6667, 0.1667, 0.2593], ["H", 0.8333, 0.5, 0.2593], ["H", 0.0, 0.8333, 0.2593], ["H", 1.0, 0.3333, 0.2593], ["O", 0.3361, 0.6751, 0.6419], ["O", 0.3219, 0.819, 0.9166], ["O", 0.6706, 0.848, 0.7244], ["O", 0.0162, 0.4406, 0.7519], ["O", 0.6858, 0.8821, 0.9583], ["O", 0.9536, 0.4347, 0.9587], ["P", 0.3224, 0.3447, 0.8752], ["O", 0.7728, 0.8578, 0.7944], ["O", 0.356, 0.3087, 0.6622], ["O", 0.2113, 0.6746, 0.873], ["O", 0.3684, 0.1984, 0.9635], ["O", 0.9355, 0.7648, 0.7451], ["P", 0.4966, 0.3326, 0.9532], ["O", 0.9738, 0.0104, 0.6417], ["O", 0.6104, 0.2609, 0.7317], ["Hf", 0.8188, 0.321, 0.7371], ["P", 0.9639, 0.3275, 0.6646], ["O", 0.4121, 0.3152, 0.7217], ["Hf", 0.8502, 0.0295, 0.9346], ["Hf", 0.6199, 0.6481, 0.8027], ["O", 0.1369, 0.8746, 0.698], ["O", 0.6702, 0.0126, 0.6899], ["O", 0.6145, 0.1963, 0.8716], ["P", 0.7903, 0.1929, 0.8055], ["O", 0.0624, 0.7118, 0.9102], ["Hf", 0.2602, 0.3428, 0.6989], ["O", 0.5797, 0.489, 0.6407], ["O", 0.4977, 0.9831, 0.9605], ["P", 0.6446, 0.9794, 0.7219], ["O", 0.863, 0.1823, 0.6476], ["O", 0.9466, 0.2457, 0.921], ["O", 0.9636, 0.0163, 0.7595], ["O", 0.3397, 0.4786, 0.8619], ["P", 0.9052, 0.9925, 0.7892], ["O", 0.1071, 0.3369, 0.6667], ["Hf", 0.3955, 0.6872, 0.8589], ["O", 0.175, 0.3634, 0.9631], ["O", 0.6834, 0.9762, 0.905], ["P", 0.1705, 0.5318, 0.745], ["O", 0.5189, 0.2388, 0.6368], ["O", 0.4147, 0.4875, 0.8032], ["O", 0.2, 0.0119, 0.6317], ["P", 0.5804, 0.6796, 0.7299], ["O", 0.4091, 0.0974, 0.7016], ["Hf", 0.9934, 0.8186, 0.9366], ["O", 0.1843, 0.7828, 0.6444], ["P", 0.2774, 0.4894, 0.8033], ["O", 0.153, 0.3515, 0.8129], ["O", 0.1499, 0.8713, 0.9616], ["O", 0.5118, 0.3261, 0.9215], ["Hf", 0.642, 0.3614, 0.8892], ["O", 0.5456, 0.668, 0.7615], ["O", 0.8263, 0.5104, 0.7343], ["O", 0.6788, 0.8415, 0.6426], ["P", 0.7723, 0.6097, 0.8579], ["O", 0.2968, 0.6182, 0.8193], ["O", 0.2013, 0.463, 0.7199], ["Hf", 0.2994, 0.8896, 0.7227], ["O", 0.8775, 0.2626, 0.833], ["O", 0.9834, 0.9976, 0.9593], ["P", 0.4948, 0.2459, 0.712], ["O", 0.969, 0.4431, 0.6453], ["O", 0.7339, 0.5904, 0.7753], ["O", 0.6684, 0.5907, 0.8834], ["O", 0.2165, 0.6843, 0.7407], ["O", 0.8813, 0.1245, 0.7941], ["Hf", 0.0493, 0.883, 0.6607], ["Hf", 0.7131, 0.8077, 0.8798], ["O", 0.7993, 0.1746, 0.961], ["O", 0.9058, 0.7135, 0.6426], ["O", 0.7723, 0.3289, 0.9201], ["O", 0.397, 0.6746, 0.9599], ["O", 0.5016, 0.9359, 0.7337], ["O", 0.788, 0.2842, 0.7819], ["O", 0.8217, 0.5085, 0.8672], ["Hf", 0.0171, 0.1764, 0.8382], ["O", 0.8505, 0.6802, 0.9598], ["Hf", 0.6654, 0.0603, 0.8607], ["O", 0.6498, 0.0769, 0.8155], ["Hf", 0.2989, 0.4906, 0.9361], ["O", 0.1333, 0.1597, 0.7106], ["O", 0.4474, 0.9392, 0.6415], ["P", 0.3289, 0.8016, 0.6543], ["O", 0.8705, 0.8852, 0.9107], ["O", 0.8643, 0.768, 0.8573], ["O", 0.2238, 0.9755, 0.7482], ["O", 0.696, 0.6364, 0.7243], ["Hf", 0.062, 0.9644, 0.7282], ["Hf", 0.5062, 0.8552, 0.9335], ["O", 0.1786, 0.222, 0.8636], ["O", 0.5937, 0.7309, 0.8411], ["P", 0.8712, 0.3069, 0.9392], ["P", 0.8034, 0.6256, 0.7461], ["O", 0.2968, 0.3534, 0.9076], ["O", 0.8975, 0.3217, 0.6939], ["O", 0.4435, 0.3207, 0.8691], ["O", 0.694, 0.5549, 0.8294], ["O", 0.3371, 0.8017, 0.6863], ["O", 0.8365, 0.0237, 0.8584], ["O", 0.4729, 0.4601, 0.9606], ["O", 0.9176, 0.9047, 0.6915], ["O", 0.4921, 0.8938, 0.8596], ["P", 0.1886, 0.6924, 0.9048], ["P", 0.507, 0.3471, 0.656], ["O", 0.2531, 0.5143, 0.7707], ["O", 0.1751, 0.5598, 0.9198], ["O", 0.5041, 0.7088, 0.899], ["O", 0.0171, 0.0297, 0.8126], ["O", 0.4695, 0.6032, 0.7083], ["Hf", 0.8131, 0.9737, 0.668], ["O", 0.5829, 0.3481, 0.6845], ["O", 0.6347, 0.3606, 0.9664], ["O", 0.7582, 0.1053, 0.7382]]}, "definitions": "The barrier for holes is the channel's valence edge less the insulator's, and that for electrons is the insulator's conduction edge less the channel's. By our own rule, the glass's valence edge passes over one filled level for every 20 anions, which in oxides usually puts it 0.2 to 0.7 eV under the highest, and with nitrogen can put it further. Its conduction edge passes over up to as many empty levels that are spread over fewer than ten atoms.", "run_times": ["r²SCAN and HSE06 on the channel's crystal (4 atoms): 11 s on 16 vCPUs (Intel Xeon).", "melt, quench and vibrations of the glass with PET-MAD, 6 runs (104 atoms): 1,494 to 1,848 s each on 4 vCPUs (AMD EPYC).", "r²SCAN relaxation of the glass in the DFT code, 6 runs (104 atoms): 165 to 645 s each on 16 vCPUs (AMD EPYC, Intel Xeon).", "levels of the glass in the DFT code, once with HSE06 and twice with dielectric-dependent PBE0, 6 runs (104 atoms): 415 to 674 s each on 16 vCPUs (AMD EPYC, Intel Xeon).", "melt and quench of the insulator on the channel with PET-MAD, 10 runs (281 atoms): 1,276 to 2,698 s each on 16 vCPUs (AMD EPYC).", "r²SCAN relaxation of the stack in the DFT code, 10 runs (371 atoms): 486 to 1,045 s each on 16 vCPUs (AMD EPYC, Intel Xeon)."]}